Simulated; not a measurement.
{"formula": "NaClO2·3H2O", "space_group": "P-1", "property": "refractive index and optical absorption", "method": {"name": "r²SCAN+rVV10 by independent particles, moved to HSE06's gap, without excitons, local fields, phonons or spin–orbit coupling", "program": "dft", "known_error": "In our tests on 54 crystals with direct gaps over 1.2 eV, it missed the refractive index measured below the gap by 3% on average, while Abbe numbers were about a quarter too high, and absorption near the edge was often only half the measured."}, "notes": ["Local fields would lower the index and the absorption most for light polarised perpendicular to its chains.", "Coordinates of k are in the reciprocal axes of the conventional cell.", "The remaining notes are on the crystal's structure and ground state.", "The gap in r²SCAN+rVV10 is typically 20 to 30% too narrow, by our tests."], "caution": "Some of these results are doubtful; see the notes after them.", "structure": {"cell": {"a": 5.301, "b": 6.348, "c": 8.625, "alpha": 72.03, "beta": 86.16, "gamma": 69.78}, "sites": [["Na", "2i", 0.2326, 0.0459, 0.1014], ["H", "2i", 0.0968, 0.9391, 0.6461], ["H", "2i", 0.124, 0.8143, 0.4342], ["H", "2i", 0.2005, 0.1832, 0.7591], ["H", "2i", 0.2392, 0.5952, 0.0684], ["H", "2i", 0.3125, 0.3778, 0.7615], ["H", "2i", 0.3601, 0.7253, 0.9153], ["Cl", "2i", 0.3904, 0.3264, 0.3766], ["O", "2i", 0.0114, 0.9111, 0.3352], ["O", "2i", 0.2153, 0.7517, 0.99], ["O", "2i", 0.3153, 0.663, 0.6243], ["O", "2i", 0.3211, 0.2172, 0.8217], ["O", "2i", 0.3219, 0.3168, 0.2053]], "relaxed_in": "r²SCAN+rVV10", "starting_structure": "a measured one from the Crystallography Open Database"}, "values": {"refractive_index_at_long_wavelengths": 1.52, "electronic_permittivity": 2.3, "refractive_index_at_589_nm": 1.53, "refractive_index_at_589_nm_by_polarisation": {"nearly perpendicular to the ac plane": 1.46, "at 43° from c": 1.5, "at 39° from a": 1.62}, "birefringence_at_long_wavelengths": 0.159, "birefringence_at_589_nm": 0.169, "abbe_number": 58, "onset_of_direct_absorption_at_1_per_μm_eV": 5.36, "onset_above_band_gap_eV": 0.47, "onset_of_direct_absorption_at_10_per_μm_eV": 7.3, "direct_absorption_at_589_nm_per_μm": 0, "efficiency_of_an_ideal_solar_cell_0.5_μm_thick_by_direct_absorption_percent": 0.0}, "ground_state": {"method": "r²SCAN+rVV10", "program": "dft", "energy_above_hull_meV_per_atom": 97, "magnetic_order": "none"}, "notes_on_the_results": {"notes": ["Every transition is moved up by 1.40 eV, which makes the least direct gap 4.97 eV, as in HSE06. The band gap in HSE06 is 4.89 eV, and without phonons nothing is absorbed between the two.", "The transition across r²SCAN+rVV10's least direct gap, at a point near k = (0.53, 0.09, −0.39), is weak: its Kane energy 2|p|²/m is 0.01 eV, as a mean over polarisations. The first transition at that point whose mean Kane energy is 1 eV or more lies 3.05 eV higher.", "Direct absorption that is under 1 per μm, but can still matter in a thick piece, begins at the least direct gap of 4.97 eV.", "Some polarisation reaches 1 per μm at 5.03 eV, but from 6.24 to 7.00 eV none does, and only at 7.17 eV do they all. The first polarisation lies at 44° from b and the last at 30° from b, 73° apart. In between, the strongest absorption falls back to 0.00 per μm, at 6.51 eV.", "Up to 12 eV, the mean ε₂, smoothed, has peaks of 0.13 at 6.0 eV and 2.6 at 8.0 eV.", "A weaker band lies below the main absorption, and the onset at 1 per μm may be either's.", "The onsets share the error of HSE06's gap. In our tests on crystals other than halides to which it gave 4 to 6 eV, HSE06 missed 14 measured band gaps by 0.4 eV on average, nearly always too narrow, and 28 edges of absorption by as much, either way.", "The remaining notes are on the crystal's structure and ground state.", "Its volume ends 8% smaller than in the measured structure from which it began. The calculation leaves out thermal and zero-point expansion."]}, "run_times": {"this_property": ["HSE06 single point with band energies (26 atoms, 24 k-points, bands at 5 k-points): 20 s on 16 vCPUs (AMD EPYC).", "r²SCAN+rVV10 single point with independent-particle optics, 2 runs (26 atoms, 80 k-points): 14 s (1 k-point for the optics, 40 empty bands) and 1.9 min (64 empty bands) on 16 vCPUs (AMD EPYC).", "Together these used 40 vCPU-minutes."]}}